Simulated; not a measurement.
{"formula": "Tl2GaCl3", "space_group": "Immm", "property": "electric field gradients and quadrupole couplings", "method": {"name": "r²SCAN+rVV10", "program": "dft", "known_error": "In our tests on 74 crystals, 83 quadrupole couplings of various elements lay typically 10% from the measured ones, and within 25% four times in five, though small ones can be far off."}, "notes": ["The gradients are for atoms at rest. Vzz is the tensor's principal value of largest size. A coupling is the size of eQVzz/h, for the isotope's tabulated quadrupole moment Q (Stone, IAEA, INDC(NDS)-0833, 2021). A site's number counts its element's sites in the structure's order.", "Spin–orbit coupling is left out, which can move the gradients at and beside Tl. In our tests it moved some heavy elements' by next to nothing, and Bi's in Bi₂Se₃ by over half.", "We haven't compared a gradient at Tl with measurement, so the known error doesn't cover it.", "The remaining notes are on the crystal's structure and ground state.", "Without spin–orbit coupling, the gap in r²SCAN+rVV10 of a halide of Tl or Pb is typically about 10% too narrow.", "With spin–orbit coupling a gap in r²SCAN+rVV10 is usually too narrow, so it needn't be nearer the real one than the gap without."], "caution": "Some of these results are doubtful; see the notes after them.", "values": {"sites": {"Tl": {"Vzz_1e21_V_per_m2": 2.11, "asymmetry": 0.39}, "Ga": {"Vzz_1e21_V_per_m2": 1.31, "asymmetry": 0.46, "isotope": "69Ga", "quadrupole_coupling_size_MHz": 5.42, "highest_NQR_line_MHz": 2.8}, "Cl1": {"Vzz_1e21_V_per_m2": -0.36, "asymmetry": 0.22, "Vzz_axis": "along a", "isotope": "35Cl", "quadrupole_coupling_size_MHz": 0.713, "highest_NQR_line_MHz": 0.359}, "Cl2": {"Vzz_1e21_V_per_m2": -0.23, "asymmetry": 0.96, "Vzz_axis": "along b (towards a neighbouring Tl)", "isotope": "35Cl", "quadrupole_coupling_size_MHz": 0.457, "highest_NQR_line_MHz": 0.261}}}, "structure": {"cell": {"a": 4.366, "b": 6.257, "c": 13.328}, "sites": [["Tl", "4i", 0, 0, 0.3306], ["Ga", "2a", 0, 0, 0], ["Cl", "2d", 0.5, 0, 0.5], ["Cl", "4j", 0.5, 0, 0.1524]], "relaxed_in": "r²SCAN+rVV10", "starting_structure": "a calculated one from the Alexandria database"}, "ground_state": {"method": "r²SCAN+rVV10", "program": "dft", "energy_above_hull_meV_per_atom": 132, "magnetic_order": "none"}, "notes_on_the_results": {"notes": ["By Löwdin's projections, Cl1's p orbital along the axis of Vzz holds 1.81 electrons, and the two across it 1.80 each on average; Cl2's p orbital along the axis of Vzz holds 1.81 electrons, and the two across it 1.80 each on average. These counts move charge from anions to cations, so they compare only between sites with like neighbours, and to about 0.03 electron. In our tests an imbalance of under 0.2 electron followed the gradient poorly.", "Where the asymmetry is near 1, Vzz's sign and axis say little."]}, "run_times": {"this_property": ["r²SCAN+rVV10 single point with electric field gradients (6 atoms, 192 k-points): 6 s on 4 vCPUs (AMD EPYC).", "r²SCAN+rVV10 single point (6 atoms, 192 k-points): 7 s on 4 vCPUs (AMD EPYC).", "Together these used 52 vCPU-seconds."]}}